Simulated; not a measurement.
{"material": "amorphous Si₆₁B₃₉ oxide", "family": "silicate glasses and oxynitrides", "design": {"base": "B", "second": "Si", "second_percent": 61, "third": null, "third_percent": 0, "fourth": null, "fourth_percent": 0, "nitrogen": 0}, "nominal_atomic_percent": {"B": 13.9, "O": 64.35, "Si": 21.75}, "method": "One cell of this glass, which learned potentials quenched from the melt and DFT then relaxed. One cell's values scatter about the glass's. Springs kept the hot anions from pairing. So fast a quench leaves more disorder than a real glass has, and the composition may really crystallise or unmix. VASP then calculated the cells in r²SCAN+rVV10 at one k-point, without spin. A cell counts as relaxed if no force is over 0.15 eV/Å. A learned potential proposes how the ions follow a strain or a field, and directions in which it slides are pinned. That can leave one cell's modulus a fifth too high. The moduli are Voigt's averages, an upper bound. Neighbours are counted within 1.32 times the cation's usual distance to its three nearest anions, and their means are over the cations. The mean bond length averages each kind of bond's median. The formation energy is from the elements' crystals and molecules, whose runs had their own cutoff and k-meshes, with no correction. The electrons' responses are plain r²SCAN's. The spectrum is of independent electrons on a finer mesh, with the empty bands raised by HSE06's shift. Tauc's line is fitted where α is 30,000 to 200,000 per cm, and no gap is given where it ends well below the cells' lowest transitions. The index is at 633 nm, from ε∞ in a finite field, with that spectrum's dispersion.", "check_against_measurements": {"summary": "Against measurements on dense films and bulk glasses of oxides and oxynitrides, this method's mean error, and its root-mean-square error in a change, were: density 1% low and 5% (45 cases); Young's modulus 18% low and 21% (29 cases); index 1% high and 3% (34 cases); dielectric constant κ 3% low and 37% (76 cases); Tauc gap 13% low and 23% (31 cases, and 1 with no value). Over amorphous materials of all sorts, they were 1% high and 2% for 50 bond lengths, and 1% high and 13% for 53 coordination numbers. No formation energy or thermal conductivity was compared.", "properties": {"density": {"bar": "met", "least_change_taken_as_resolved": "12%"}, "Young's modulus": {"bar": "missed, with an error in a change of 21% (23% among films), against a bar of 11% and 64% for predicting no change", "least_change_taken_as_resolved": "26%"}, "refractive index": {"bar": "missed, with an error in a change of 4.1% among films, against a bar of 3.5% and 19% for predicting no change", "least_change_taken_as_resolved": "7%"}, "dielectric constant κ": {"bar": "missed, with an error in a change of 37% (45% among films), against a bar of 15% and 90% for predicting no change", "least_change_taken_as_resolved": "57%"}, "Tauc gap": {"bar": "missed, with an error in a change of 23%, against a bar of 9% and 39% for predicting no change", "least_change_taken_as_resolved": "26%"}, "mean bond length": {"bar": "missed, with an error in a change of 2.7% among films, against a bar of 2% and 22% for predicting no change", "least_change_taken_as_resolved": "4%"}, "mean coordination number": {"bar": "missed, with an error in a change of 13% (15% among films), against a bar of 10% and 69% for predicting no change", "least_change_taken_as_resolved": "17%"}}}, "atoms_in_the_cell": {"B": 14, "O": 65, "Si": 22}, "density_g_per_cm3": 2.139, "youngs_modulus_gpa": 47.185, "mean_coordination": 3.611, "mean_bond_length_angstrom": 1.537, "formation_energy_ev_per_atom": -2.822, "static_dielectric_constant": 3.714, "refractive_index": 1.471, "tauc_gap_ev": 8.466, "bulk_modulus_gpa": 31.201, "shear_modulus_gpa": 18.905, "electronic_dielectric_constant": 2.142, "hse06_gap_between_levels_at_gamma_ev": 7.41, "failures": [], "structure_from_the_learned_potential": {"cubic_cell_side_angstrom": 11.188, "positions_angstrom": {"B": [[7.569, 3.603, 5.9], [3.473, 7.371, 8.756], [10.561, 10.95, 5.767], [2.509, 4.247, 2.04], [2.204, 8.169, 6.546], [9.508, 6.886, 7.843], [7.475, 0.165, 5.815], [2.061, 4.368, 10.406], [3.587, 2.106, 2.016], [5.26, 1.284, 0.22], [6.789, 10.381, 0.562], [4.747, 5.328, 8.053], [0.128, 1.943, 6.796], [7.39, 1.297, 3.677]], "O": [[6.264, 9.116, 0.73], [4.763, 5.52, 6.711], [1.464, 5.201, 0.121], [10.382, 6.229, 1.325], [4.362, 6.343, 8.885], [9.995, 6.364, 6.699], [8.095, 10.652, 0.878], [4.329, 1.291, 1.22], [10.72, 10.983, 0.609], [9.193, 3.766, 9.349], [10.382, 3.36, 3.341], [1.249, 1.739, 7.538], [8.402, 4.849, 2.477], [10.219, 7.585, 4.413], [3.045, 8.437, 1.307], [2.854, 0.732, 5.363], [3.714, 3.343, 5.618], [9.276, 1.351, 8.519], [0.276, 5.242, 4.931], [1.413, 4.685, 2.714], [7.892, 3.279, 7.178], [1.333, 3.698, 9.452], [2.934, 9.956, 3.51], [1.451, 2.827, 4.541], [1.13, 7.58, 5.937], [2.758, 7.539, 7.614], [10.531, 3.041, 7.061], [7.669, 1.282, 5.037], [4.941, 10.379, 5.002], [7.35, 0.302, 7.155], [3.284, 7.275, 3.543], [5.412, 2.365, 10.566], [8.519, 10.045, 9.041], [6.287, 8.801, 3.293], [6.261, 3.618, 5.549], [0.938, 8.487, 2.937], [10.997, 1.049, 5.812], [10.582, 5.886, 9.953], [3.805, 2.04, 3.366], [8.508, 6.207, 8.515], [7.913, 2.317, 2.946], [11.111, 10.14, 9.346], [3.265, 8.15, 9.857], [3.603, 5.042, 1.964], [9.735, 10.5, 6.768], [10.052, 8.022, 8.357], [9.737, 9.394, 2.489], [8.254, 5.486, 11.12], [0.951, 7.711, 11.082], [6.04, 0.193, 0.027], [4.902, 5.335, 4.16], [6.599, 0.295, 3.166], [7.437, 10.126, 5.218], [3.358, 2.082, 8.995], [5.111, 4.105, 8.572], [9.578, 8.751, 11.016], [2.599, 2.944, 1.562], [10.913, 10.162, 4.704], [1.947, 10.16, 10.971], [5.409, 6.815, 1.954], [8.515, 3.974, 4.99], [7.953, 7.332, 1.785], [2.718, 9.361, 6.095], [3.406, 4.208, 10.501], [1.044, 1.238, 10.118]], "Si": [[8.758, 5.986, 1.398], [3.326, 10.41, 5.018], [9.53, 9.928, 0.985], [0.608, 10.96, 10.573], [8.737, 11.153, 7.901], [4.29, 6.148, 2.913], [9.078, 5.314, 9.748], [6.262, 10.162, 4.105], [0.242, 6.272, 0.075], [2.542, 8.541, 2.839], [0.555, 4.022, 3.907], [2.943, 2.226, 4.738], [10.745, 8.923, 3.663], [11.034, 6.686, 5.501], [1.741, 2.178, 9.007], [4.357, 3.185, 9.669], [9.213, 2.894, 8.003], [8.789, 3.619, 3.441], [2.317, 8.593, 11.069], [9.818, 9.16, 9.458], [6.488, 8.005, 1.898], [4.9, 4.446, 5.503]]}}, "structure_relaxed_by_dft": {"cubic_cell_side_angstrom": 11.199, "positions_angstrom": {"B": [[7.575, 3.602, 5.906], [3.473, 7.382, 8.765], [10.575, 10.948, 5.772], [2.501, 4.253, 2.028], [2.198, 8.174, 6.553], [9.513, 6.896, 7.849], [7.477, 0.167, 5.823], [2.069, 4.377, 10.418], [3.587, 2.109, 2.015], [5.272, 1.285, 0.225], [6.797, 10.386, 0.557], [4.755, 5.336, 8.059], [0.143, 1.944, 6.79], [7.397, 1.307, 3.681]], "O": [[6.276, 9.114, 0.718], [4.767, 5.517, 6.711], [1.467, 5.204, 0.132], [10.397, 6.242, 1.332], [4.374, 6.359, 8.884], [10.008, 6.377, 6.707], [8.104, 10.655, 0.885], [4.353, 1.298, 1.238], [10.737, 10.989, 0.604], [9.232, 3.774, 9.349], [10.391, 3.357, 3.351], [1.267, 1.765, 7.539], [8.423, 4.865, 2.488], [10.223, 7.581, 4.408], [3.053, 8.457, 1.313], [2.849, 0.726, 5.375], [3.721, 3.332, 5.631], [9.286, 1.352, 8.521], [0.278, 5.247, 4.938], [1.405, 4.668, 2.718], [7.905, 3.281, 7.185], [1.338, 3.706, 9.465], [2.931, 9.967, 3.516], [1.442, 2.836, 4.58], [1.126, 7.585, 5.934], [2.741, 7.559, 7.634], [10.537, 3.032, 7.046], [7.68, 1.286, 5.046], [4.941, 10.388, 5.001], [7.348, 0.296, 7.165], [3.291, 7.285, 3.547], [5.423, 2.373, 10.586], [8.527, 10.063, 9.056], [6.295, 8.822, 3.281], [6.264, 3.615, 5.557], [0.94, 8.485, 2.944], [11.036, 1.027, 5.824], [10.599, 5.908, 9.971], [3.771, 2.046, 3.372], [8.522, 6.207, 8.53], [7.92, 2.329, 2.952], [11.123, 10.145, 9.354], [3.265, 8.156, 9.871], [3.584, 5.067, 1.955], [9.729, 10.518, 6.768], [10.044, 8.035, 8.369], [9.752, 9.404, 2.491], [8.278, 5.489, 11.134], [0.959, 7.723, 11.107], [6.045, 0.19, 0.031], [4.887, 5.318, 4.156], [6.604, 0.304, 3.173], [7.438, 10.139, 5.22], [3.367, 2.092, 9.02], [5.121, 4.112, 8.579], [9.592, 8.76, 11.027], [2.614, 2.956, 1.54], [10.926, 10.149, 4.717], [1.953, 10.174, 10.977], [5.419, 6.817, 1.966], [8.513, 3.986, 4.99], [7.964, 7.341, 1.788], [2.713, 9.367, 6.096], [3.418, 4.226, 10.505], [1.041, 1.239, 10.114]], "Si": [[8.772, 5.996, 1.403], [3.324, 10.417, 5.026], [9.542, 9.938, 0.987], [0.612, 10.972, 10.577], [8.738, 11.167, 7.91], [4.29, 6.151, 2.914], [9.101, 5.318, 9.76], [6.263, 10.176, 4.105], [0.251, 6.284, 0.085], [2.544, 8.55, 2.843], [0.55, 4.022, 3.921], [2.933, 2.224, 4.755], [10.754, 8.923, 3.665], [11.041, 6.691, 5.504], [1.749, 2.188, 9.016], [4.374, 3.195, 9.683], [9.231, 2.896, 8.005], [8.8, 3.628, 3.445], [2.325, 8.607, 11.083], [9.824, 9.173, 9.468], [6.495, 8.01, 1.894], [4.902, 4.438, 5.505]]}}, "run_times": ["melt and quench on the learned potential PET-MAD-S 1.6 (with VASP's single points, to correct its pressure), 6 runs (101 atoms): 6,829 to 8,253 s each on 4 vCPUs (AMD EPYC).", "r²SCAN+rVV10 relaxation in VASP, 6 runs (101 atoms): 195 to 372 s each on 16 vCPUs (AMD EPYC, Intel Xeon).", "r²SCAN response to a field in VASP, 4 runs (101 atoms): 624 to 1,955 s each on 16 vCPUs (AMD EPYC, Intel Xeon).", "r²SCAN response to a field in VASP (again, by damped steps, as the Born charges had missed their sum rule), 3 runs (101 atoms): 1,307 to 2,708 s each on 16 vCPUs (AMD EPYC).", "r²SCAN+rVV10 force constants in VASP, 4 runs (101 atoms): 436 to 773 s each on 16 vCPUs (AMD EPYC, Intel Xeon).", "r²SCAN+rVV10 elastic constants in VASP, 6 runs (101 atoms): 691 to 1,193 s each on 16 vCPUs (AMD EPYC).", "HSE06 levels in VASP, 4 runs (101 atoms): 136 to 221 s each on 16 vCPUs (AMD EPYC).", "r²SCAN optical spectrum in VASP, 4 runs (101 atoms): 351 to 750 s each on 16 vCPUs (AMD EPYC, Intel Xeon)."]}